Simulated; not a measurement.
{"formula": "LaSF", "space_group": "P4/nmm", "property": "phonon spectrum", "method": {"name": "harmonic phonons by finite displacements in r²SCAN", "program": "The DFT code for the forces and phonopy 4.13 for the interpolation, with our own scripts for the force constants and sums", "known_error": "In our tests of r²SCAN on insulators without moments, the highest optical frequency at Γ, without any longitudinal shift, was typically 1.3% from the measured one (91 crystals) and the entropy at 298 K 1.2% (62), with nine in ten within about 6 and 4%, but one soft polar mode was 30% too low."}, "notes": ["The force constants are from frozen waves at 10 distinct wavevectors, on a superlattice that is at least 16 Å across.", "The LO–TO splitting is from Born charges and ε∞ found by perturbation theory with r²SCAN.", "The optical frequencies at Γ are without the shift of the longitudinal modes.", "The sums over the modes are given whether or not the crystal survives to each temperature, and leave out anharmonicity and thermal expansion.", "An instability between the calculated wavevectors could be missed, as could a weak one to a uniform strain.", "The Debye temperature is that of a Debye spectrum with the same mean frequency, and can lie far from the usual one, which rests on the sound waves.", "The dispersion's lines are in the reciprocal axes of the conventional cell, and run from Γ up to the wave that doubles the primitive cell. A point with * is interpolated, which is least sure for the lowest branches, and can make a real mode imaginary. At ζ = 0 the longitudinal modes have their shift for that direction.", "The remaining notes are on the crystal's structure and ground state.", "The gap in r²SCAN is typically 20 to 30% too narrow, by our tests."], "caution": "The crystal's structure or ground state is in some doubt; see the notes after the results.", "structure": {"origin_choice": 2, "cell": {"a": 4.055, "c": 6.972}, "sites": [["La", "2c", 0.25, 0.25, 0.2299], ["S", "2c", 0.25, 0.25, 0.6517], ["F", "2a", 0.75, 0.25, 0]], "relaxed_in": "r²SCAN", "starting_structure": "a measured one from the Crystallography Open Database"}, "values": {"has_imaginary_modes": false, "highest_frequency_cm-1": 398, "optical_frequencies_at_gamma_cm-1": [90, 90, 163, 182, 187, 187, 205, 205, 217, 217, 247, 253, 278, 278, 339], "highest_longitudinal_frequency_at_gamma_cm-1": 395, "frequencies_at_zone_boundary_cm-1": {"Z": [59, 59, 71, 71, 107, 116, 185, 185, 195, 195, 226, 226, 248, 252, 277, 277, 296, 398], "R": [86, 86, 93, 93, 166, 166, 182, 182, 199, 199, 228, 228, 251, 251, 292, 292, 312, 312], "A": [90, 90, 120, 120, 152, 152, 185, 185, 193, 193, 204, 204, 220, 220, 277, 277, 323, 323], "X": [91, 91, 108, 108, 158, 158, 193, 193, 203, 203, 224, 224, 249, 249, 283, 283, 315, 315], "M": [93, 93, 114, 114, 153, 153, 174, 174, 185, 185, 226, 226, 243, 243, 270, 270, 315, 315]}, "dispersion_cm-1": {"(ζ, 0, 0)": {"ζ = 0": [0, 0, 0, 90, 90, 163, 182, 187, 205, 205, 217, 217, 247, 253, 278, 278, 333, 339], "ζ = 1/8*": [33, 33, 56, 91, 105, 158, 183, 188, 203, 210, 216, 216, 246, 255, 276, 278, 330, 336], "ζ = 1/4*": [60, 62, 94, 104, 133, 146, 187, 192, 199, 213, 214, 222, 241, 265, 270, 280, 323, 330], "ζ = 3/8*": [79, 86, 95, 128, 141, 154, 193, 195, 197, 209, 215, 233, 236, 260, 276, 282, 316, 322], "ζ = 1/2": [91, 91, 108, 108, 158, 158, 193, 193, 203, 203, 224, 224, 249, 249, 283, 283, 315, 315]}, "(ζ, ζ, 0)": {"ζ = 0": [0, 0, 0, 90, 90, 163, 182, 187, 205, 205, 217, 217, 247, 253, 278, 278, 333, 339], "ζ = 1/8*": [43, 44, 77, 103, 107, 154, 184, 184, 203, 210, 210, 221, 252, 257, 268, 284, 327, 333], "ζ = 1/4": [73, 78, 124, 126, 129, 139, 178, 189, 198, 199, 208, 226, 245, 261, 269, 298, 310, 318], "ζ = 3/8*": [88, 104, 105, 126, 146, 153, 174, 181, 191, 202, 211, 212, 242, 260, 268, 291, 310, 311], "ζ = 1/2": [93, 93, 114, 114, 153, 153, 174, 174, 185, 185, 226, 226, 243, 243, 270, 270, 315, 315]}, "(0, 0, ζ)": {"ζ = 0": [0, 0, 0, 90, 90, 163, 187, 187, 205, 205, 217, 217, 247, 253, 278, 278, 294, 395], "ζ = 1/8*": [17, 17, 28, 89, 89, 160, 187, 187, 203, 203, 219, 219, 247, 252, 278, 278, 295, 395], "ζ = 1/4*": [34, 34, 57, 85, 85, 150, 186, 186, 200, 200, 222, 222, 247, 252, 278, 278, 296, 396], "ζ = 3/8*": [49, 49, 77, 77, 85, 133, 186, 186, 197, 197, 225, 225, 248, 252, 277, 277, 296, 397], "ζ = 1/2": [59, 59, 71, 71, 107, 116, 185, 185, 195, 195, 226, 226, 248, 252, 277, 277, 296, 398]}}, "density_of_states": {"bin_width_cm-1": 20, "percent_of_modes": [0, 0, 1, 3, 10, 6, 3, 6, 5, 16, 7, 10, 7, 6, 6, 9, 2, 1, 0, 0]}, "mean_frequency_cm-1": 198, "mean_frequency_by_element_cm-1": {"La": 122, "S": 225, "F": 247}, "debye_temperature_of_the_mean_frequency_K": 379, "widest_gap_cm-1": 0, "zero_point_energy_meV_per_atom": 36.8, "vibrational_free_energy_meV_per_atom": {"50 K": 36, "100 K": 34, "200 K": 18, "298 K": -7, "600 K": -128, "1000 K": -347}, "vibrational_entropy_J_per_K_mol_atoms": {"50 K": 2.2, "100 K": 8.5, "200 K": 20.6, "298 K": 29.4, "600 K": 46.1, "1000 K": 58.7}, "isochoric_heat_capacity_J_per_K_mol_atoms": {"50 K": 5.1, "100 K": 13.5, "200 K": 20.8, "298 K": 22.9, "600 K": 24.4, "1000 K": 24.8}, "isochoric_specific_heat_at_298_K_J_per_g_K": 0.362, "mean_on_site_force_constant_N_per_m": {"La": 142, "S": 101, "F": 71}, "rms_displacement_along_one_axis_at_298_K_Å": {"La": 0.075, "S": 0.084, "F": 0.096}, "rms_displacement_along_one_axis_at_0_K_Å": {"La": 0.034, "S": 0.051, "F": 0.062}, "rms_displacement_by_axis_at_298_K_Å": {"La": {"c": 0.08, "perpendicular to c": 0.072}, "S": {"c": 0.085, "perpendicular to c": 0.083}, "F": {"c": 0.092, "perpendicular to c": 0.098}}}, "ground_state": {"method": "r²SCAN", "program": "dft", "energy_above_hull_meV_per_atom": 0, "magnetic_order": "none"}, "notes_on_the_results": {"notes": ["The zone's boundary is listed only where a wave doubles the cell. The softest mode there has 84% of its kinetic energy on La, and moves the atoms mostly perpendicular to c.", "The spectrum has no gap wider than 6 cm⁻¹.", "The remaining notes are on the crystal's structure and ground state.", "Learned potentials relaxed some other structures of this formula and put them higher, and DFT didn't calculate them, so one may still be lower."]}, "run_times": {"this_property": ["r²SCAN single point, 7 runs (6 atoms, 256 k-points): 10 to 22 s each on 4 vCPUs (AMD EPYC), summing to 2.1 min.", "r²SCAN single point, 30 runs: from 9 s (12 atoms, 128 k-points) to 29 s (24 atoms, 64 k-points) on 16 vCPUs (AMD EPYC), summing to 10 min.", "r²SCAN DFPT permittivity and Born charges with their ground state (6 atoms, 128 k-points, further k-points of its own for the field's response): 27 s on 4 vCPUs (AMD EPYC).", "phonopy, phonon spectrum and thermal properties from given force constants (6 atoms): 2 s on 4 vCPUs (AMD EPYC).", "phonopy, phonon density of states from given force constants (6 atoms): 2 s on 4 vCPUs (AMD EPYC).", "phonopy, phonon dispersion from given force constants (6 atoms): 1 s on 4 vCPUs (AMD EPYC).", "Together these used 2.9 vCPU-hours."]}}